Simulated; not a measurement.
{"formula": "K2Co(C2O4)2·6H2O", "space_group": "P2_1/c", "property": "electric field gradients and quadrupole couplings", "method": {"name": "r²SCAN+U+rVV10 (U = 2.3 eV on Co)", "program": "dft", "known_error": "In our tests on 74 crystals, none a known magnet or with a U, 83 quadrupole couplings lay typically 10% from the measured ones, but small ones can be far off, and in four salts with nearly degenerate d orbitals Fe's Mössbauer splittings were mostly 1.6 to 3 times too large."}, "notes": ["The gradients are for atoms at rest. Vzz is the tensor's principal value of largest size. A coupling is the size of eQVzz/h, for the isotope's tabulated quadrupole moment Q (Stone, IAEA, INDC(NDS)-0833, 2021). A site's number counts its element's sites in the structure's order.", "The gradients are those of the magnetic state, whose order, uneven filling of the orbitals or slight distortion can give a site a gradient or an asymmetry that the structure's symmetry forbids. Where it makes a site's atoms differ, the largest is given. An NQR line leaves out the hyperfine field of that order, which would split it.", "Our tests had no ²H. Where water or a CH₃, NH₃ or NH₄ group turns, a measured coupling is an average, and can be far smaller.", "The remaining notes are on the crystal's structure and ground state.", "In our tests on oxides, the gap in r²SCAN with a U missed measured ones by 0.5 eV on average, and was about as often too wide as too narrow.", "r²SCAN+U+rVV10 can choose the wrong magnetic order, or give one to a crystal that really has none."], "caution": "Some of these results are doubtful; see the notes after them.", "structure": {"cell": {"a": 8.613, "b": 6.666, "c": 13.172, "beta": 119.54}, "sites": [["K", "4e", 0.3141, 0.1598, 0.3769], ["Co", "2a", 0, 0, 0], ["H", "4e", 0.0665, 0.5074, 0.2719], ["H", "4e", 0.0605, 0.5706, 0.156], ["H", "4e", 0.2234, 0.2132, 0.618], ["H", "4e", 0.3307, 0.0866, 0.1487], ["H", "4e", 0.4083, 0.4981, 0.2362], ["H", "4e", 0.4224, 0.5862, 0.3519], ["C", "4e", 0.2315, 0.6689, 0.0435], ["C", "4e", 0.2568, 0.6952, 0.4571], ["O", "4e", 0.0077, 0.0211, 0.6885], ["O", "4e", 0.1191, 0.7289, 0.072], ["O", "4e", 0.1653, 0.5352, 0.4262], ["O", "4e", 0.2178, 0.147, 0.1379], ["O", "4e", 0.3234, 0.5131, 0.0805], ["O", "4e", 0.365, 0.7493, 0.4258], ["O", "4e", 0.4745, 0.0136, 0.8213]], "relaxed_in": "r²SCAN+U+rVV10 (U = 2.3 eV on Co)", "starting_structure": "a calculated one from the Materials Project"}, "values": {"sites": {"K": {"Vzz_1e21_V_per_m2": 1.98, "asymmetry": 0.39, "isotope": "39K", "quadrupole_coupling_size_MHz": 2.88, "highest_NQR_line_MHz": 1.48}, "Co": {"Vzz_1e21_V_per_m2": -11.1, "asymmetry": 0.62, "Vzz_axis": "at 32° to its shortest bond (to O)", "isotope": "59Co", "quadrupole_coupling_size_MHz": 113, "highest_NQR_line_MHz": 23.3}, "H1": {"Vzz_1e21_V_per_m2": 3.68, "asymmetry": 0.11, "isotope": "2H", "quadrupole_coupling_size_MHz": 0.254, "highest_NQR_line_MHz": 0.198}, "H2": {"Vzz_1e21_V_per_m2": 3.53, "asymmetry": 0.11, "isotope": "2H", "quadrupole_coupling_size_MHz": 0.244, "highest_NQR_line_MHz": 0.19}, "H3": {"Vzz_1e21_V_per_m2": 3.7, "asymmetry": 0.08, "isotope": "2H", "quadrupole_coupling_size_MHz": 0.255, "highest_NQR_line_MHz": 0.197}, "H4": {"Vzz_1e21_V_per_m2": 2.77, "asymmetry": 0.12, "isotope": "2H", "quadrupole_coupling_size_MHz": 0.191, "highest_NQR_line_MHz": 0.149}, "H5": {"Vzz_1e21_V_per_m2": 3.55, "asymmetry": 0.09, "isotope": "2H", "quadrupole_coupling_size_MHz": 0.245, "highest_NQR_line_MHz": 0.19}, "H6": {"Vzz_1e21_V_per_m2": 2.97, "asymmetry": 0.11, "isotope": "2H", "quadrupole_coupling_size_MHz": 0.206, "highest_NQR_line_MHz": 0.16}, "C1": {"Vzz_1e21_V_per_m2": 3.91, "asymmetry": 0.33}, "C2": {"Vzz_1e21_V_per_m2": 3.84, "asymmetry": 0.3}, "O1": {"Vzz_1e21_V_per_m2": -13.4, "asymmetry": 0.86, "isotope": "17O", "quadrupole_coupling_size_MHz": 8.31, "highest_NQR_line_MHz": 2.25}, "O2": {"Vzz_1e21_V_per_m2": -10.5, "asymmetry": 0.78, "isotope": "17O", "quadrupole_coupling_size_MHz": 6.52, "highest_NQR_line_MHz": 1.79}, "O3": {"Vzz_1e21_V_per_m2": -10.5, "asymmetry": 0.85, "isotope": "17O", "quadrupole_coupling_size_MHz": 6.47, "highest_NQR_line_MHz": 1.75}, "O4": {"Vzz_1e21_V_per_m2": -11.9, "asymmetry": 0.84, "isotope": "17O", "quadrupole_coupling_size_MHz": 7.4, "highest_NQR_line_MHz": 2.01}, "O5": {"Vzz_1e21_V_per_m2": -12.8, "asymmetry": 0.43, "isotope": "17O", "quadrupole_coupling_size_MHz": 7.93, "highest_NQR_line_MHz": 2.3}, "O6": {"Vzz_1e21_V_per_m2": -12.8, "asymmetry": 0.42, "isotope": "17O", "quadrupole_coupling_size_MHz": 7.92, "highest_NQR_line_MHz": 2.3}, "O7": {"Vzz_1e21_V_per_m2": -11.9, "asymmetry": 0.92, "isotope": "17O", "quadrupole_coupling_size_MHz": 7.39, "highest_NQR_line_MHz": 1.98}}}, "ground_state": {"method": "r²SCAN+U+rVV10", "program": "dft", "energy_above_hull_meV_per_atom": 39, "magnetic_order": "ferromagnetic", "kind_of_order_is_decided_in_this_method": false}, "notes_on_the_results": {"notes": ["By Löwdin's projections, Co's d orbitals hold 7.22 electrons, and dxy + dx²−y² − (dxz + dyz)/2 − dz² is −0.32, with z along the axis of Vzz. These counts move charge from anions to cations, so they compare only between sites with like neighbours, and to about 0.03 electron. A positive imbalance makes Vzz more positive, but uneven p orbitals, which aren't counted, often outweigh it.", "Where the asymmetry is near 1, Vzz's sign and axis say little.", "The remaining notes are on the crystal's structure and ground state.", "The magnetic order is undecided, since the lowest states are too close to rank with confidence.", "The electrons with a U may settle in several states, and this is the lowest that a search found in this cell."]}, "run_times": {"this_property": ["r²SCAN+U+rVV10 single point with electric field gradients (66 atoms, 72 k-points, spin-polarised): 1.9 min on 16 vCPUs (AMD EPYC).", "r²SCAN+U+rVV10 single point (66 atoms, 72 k-points, spin-polarised): 2.7 min on 16 vCPUs (AMD EPYC).", "Together these used 75 vCPU-minutes."]}}